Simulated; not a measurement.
{"formula": "La2Co3CuGe4", "space_group": "P-4m2", "property": "band gap", "method": {"name": "HSE06, without phonons or spin–orbit coupling", "program": "dft", "known_error": "In our tests HSE06 closed several narrow gaps, of up to 0.3 eV, and an optical one of 0.75 eV. A zero can also be false where the real crystal has a lower symmetry."}, "notes": ["The remaining notes are on the crystal's structure and ground state.", "r²SCAN puts the magnetic metals Cr, Fe and Co too low in energy beside many of their compounds, so one that has been made can seem unstable, most of all where that element is among its competing phases.", "r²SCAN can give a metal moments that are too large, or that the real one lacks, and can choose the wrong order."], "caution": "The crystal's structure or ground state is in some doubt; see the notes after the results.", "values": {"band_gap_eV": 0.0}, "structure": {"cell": {"a": 4.162, "c": 10.164}, "sites": [["La", "2g", 0, 0.5, 0.2452], ["Co", "1a", 0, 0, 0], ["Co", "1b", 0.5, 0.5, 0], ["Co", "1c", 0.5, 0.5, 0.5], ["Cu", "1d", 0, 0, 0.5], ["Ge", "2g", 0, 0.5, 0.6223], ["Ge", "2g", 0, 0.5, 0.8885]], "relaxed_in": "r²SCAN", "starting_structure": "a calculated one, made by putting other elements into a structure from the Materials Project or the Crystallography Open Database and relaxing it with the learned potential PET-OMat"}, "ground_state": {"method": "r²SCAN", "program": "dft", "energy_above_hull_meV_per_atom": 11, "band_gap_eV": 0.0, "magnetic_order": "antiferromagnetic"}, "notes_on_the_results": {"notes": ["The remaining notes are on the crystal's structure and ground state.", "In its magnetic order, a distortion strains the crystal by up to 0.6%, which is averaged out in the structure that is given."]}, "run_times": {"this_property": ["HSE06 single point with band energies (20 atoms, 75 k-points, bands at 11 k-points, spin-polarised): 2.0 min on 32 vCPUs (AMD EPYC).", "HSE06 single point (20 atoms, 75 k-points, spin-polarised): 1.7 min on 16 vCPUs (AMD EPYC).", "Together these used 92 vCPU-minutes."]}}